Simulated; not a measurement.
{"material": "amorphous P₁₂Te₈₈", "family": "selector and phase-change alloys", "design": {"base": "Te", "second": "P", "second_percent": 12, "third": null, "third_percent": 0, "fourth": null, "fourth_percent": 0}, "nominal_atomic_percent": {"P": 12.0, "Te": 88.0}, "method": "A learned potential (a NEP) cooled 6 melts of about 100 atoms (starting temperature 1200 K) at 0.7 to 6.3 K/ps, under 0.3 GPa, and another, PET-MAD, annealed them. r²SCAN+rVV10 then relaxed each glass's atoms and volume at 0 K. The melts were cooled under a load, which was chosen to bring six trial glasses near their measured densities. So fast a quench leaves more disorder than a real glass has, and the composition may really crystallise or unmix. VASP then calculated the cells in r²SCAN+rVV10 at one k-point, without spin. A cell counts as relaxed if no force is over 0.15 eV/Å. A learned potential proposes how the ions follow a strain or a field, and directions in which it slides are pinned. That can leave one cell's modulus a fifth too high. The moduli are Voigt's averages, an upper bound. Neighbours are counted within 0.4 Å of the sum of their covalent radii but not across four-membered rings, and their means are over the atoms. The mean bond length averages each kind of bond's median. The formation energy is from the elements' crystals and molecules, whose runs had their own cutoff and k-meshes, with no correction. The electrons' responses are plain r²SCAN's. The spectrum is of independent electrons on a finer mesh, with the empty bands raised by HSE06's shift. Tauc's line is fitted where α is 100,000 to 400,000 per cm. The index is at 1550 nm, from that spectrum alone. The index leaves out the defects' absorption, below the Tauc gap or under 0.25 eV in r²SCAN. A nearly gapless cell's index can be a fifth from the others'.", "check_against_measurements": {"summary": "Against measurements on chalcogenide films and glasses, this method's mean error, and its root-mean-square error in a change, were: density 3% low and 4% (32 cases, and 1 with no value); Young's modulus 14% low and 20% (32 cases); index 7% high and 11% (18 cases); dielectric constant κ 4% high and 24% (8 cases, and 2 with no value); Tauc gap 22% low and 29% (27 cases). Over amorphous materials of all sorts, they were 1% high and 2% for 50 bond lengths, and 1% high and 13% for 53 coordination numbers. Between like materials the Tauc gap did no better than predicting no change. There were too few cases to judge dielectric constant κ. No formation energy or thermal conductivity was compared.", "properties": {"density": {"bar": "met", "least_change_taken_as_resolved": "10%"}, "Young's modulus": {"bar": "missed, with an error in a change of 20%, against a bar of 13% and 44% for predicting no change", "least_change_taken_as_resolved": "22%"}, "refractive index": {"bar": "missed, with an error in a change of 11%, against a bar of 3.5% and 22% for predicting no change", "least_change_taken_as_resolved": "13%"}, "mean bond length": {"bar": "missed, with an error in a change of 2.7% among films, against a bar of 2% and 22% for predicting no change", "least_change_taken_as_resolved": "4%"}, "mean coordination number": {"bar": "missed, with an error in a change of 13% (15% among films), against a bar of 10% and 69% for predicting no change", "least_change_taken_as_resolved": "17%"}}, "failed": {"Tauc gap, between like materials": "an error in a change of 29%, against a bar of 9% and 24% for predicting no change"}}, "remarks": ["Tauc's line is fitted to the cells' mean r²SCAN spectrum of independent electrons, raised by that much, where α is 100,000 to 400,000 cm⁻¹."], "density_g_per_cm3": {"mean": 5.507, "standard_error": 0.023, "cells": 6}, "youngs_modulus_gpa": {"mean": 20.605, "standard_error": 0.8, "cells": 6}, "refractive_index": {"mean": 4.906, "standard_error": 0.115, "cells": 4}, "tauc_gap_ev": {"mean": 0.58, "standard_error": 0.061, "cells": 4}, "mean_coordination": {"mean": 2.297, "standard_error": 0.032, "cells": 6}, "mean_bond_length_angstrom": {"mean": 2.745, "standard_error": 0.005, "cells": 6}, "formation_energy_ev_per_atom": {"mean": 0.14, "standard_error": 0.002, "cells": 6}, "reuss_lower_bound_on_youngs_modulus_gpa": 18.789, "neighbours": {"P": {"P": {"number": 2.028, "median_distance_angstrom": 2.229}, "Te": {"number": 1.014, "median_distance_angstrom": 2.537}}, "Te": {"P": {"number": 0.138, "median_distance_angstrom": 2.537}, "Te": {"number": 2.057, "median_distance_angstrom": 2.842}}}, "spectrum": {"note": "Near and below the gap it includes the defect states that so fast a quench leaves.", "photon_energy_ev": [0.1, 0.6, 1.1, 1.6, 2.1, 2.6, 3.1, 3.6], "epsilon_2": [0.0, 7.024, 11.312, 19.479, 22.393, 20.655, 16.75, 12.052]}, "notes_on_the_results": {"remarks": ["4 of the 6 melts showed Bragg peaks at first, and ended amorphous only when cooled again, faster.", "Cell 1 gave no response to a field. Its gap in r²SCAN is under 0.25 eV, which is too narrow for a finite field.", "Cell 2 gave no response to a field. The electrons didn't reach self-consistency.", "Cell 3 gave no response to a field. Its gap in r²SCAN is under 0.25 eV, which is too narrow for a finite field.", "Cell 4 gave no response to a field. Its gap in r²SCAN is under 0.25 eV, which is too narrow for a finite field.", "HSE06's highest filled and lowest empty levels at Γ, which may be a defect's, lie 0.45, 0.69, 0.37, 0.42 eV apart in the cells. It puts the six levels on each side of the gap 0.28 eV further apart, on average, than r²SCAN does.", "The cells' own indices are 4.783, 4.902, 5.226, 4.716, and those cells' mean density is 5.486 g/cm³.", "These cells' mean spectrum absorbs at the index's wavelength (α is about 60,000 cm⁻¹), so that figure is the real part."]}, "run_times": ["melt and quench on a learned NEP in LAMMPS, and an anneal on PET-MAD-S 1.6, 6 runs (100 atoms): 662 to 1,241 s each on 4 vCPUs (AMD EPYC, Intel Xeon).", "r²SCAN+rVV10 relaxation in VASP, 6 runs (100 atoms): 505 to 3,988 s each on 16 vCPUs (AMD EPYC, Intel Xeon).", "a step, with no result, 4 runs: 94 to 13,613 s each on 16 vCPUs (AMD EPYC, Intel Xeon).", "r²SCAN+rVV10 elastic constants in VASP, 6 runs (100 atoms): 1,492 to 2,613 s each on 16 vCPUs (AMD EPYC, Intel Xeon).", "HSE06 levels in VASP, 4 runs (100 atoms): 228 to 291 s each on 16 vCPUs (AMD EPYC).", "r²SCAN optical spectrum in VASP, 4 runs (100 atoms): 650 to 1,007 s each on 16 vCPUs (AMD EPYC, Intel Xeon)."]}